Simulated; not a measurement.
{"formula": "Eu2Mg(BO3)2", "space_group": "C2/m", "property": "band gap", "method": {"name": "HSE06, without phonons or spin–orbit coupling", "program": "our DFT code", "known_error": "In our tests on three rock-salt chalcogenides of divalent europium, HSE06's gap was 1 to 1.5 eV narrower than the measured one, and we have no test on its other compounds."}, "notes": ["The least direct gap is taken within one spin.", "With divalent europium this gap depends on the code: VASP's is usually about 0.3 eV narrower than our DFT code's.", "HSE06 with spin–orbit coupling isn't set up here for magnets.", "Coordinates of k are in the reciprocal axes of the conventional cell.", "The remaining notes are on the crystal's structure and ground state.", "r²SCAN can make the volume of a compound of divalent Eu 5% too small.", "r²SCAN puts europium's filled 4f states too high, so the real gap may be much wider than r²SCAN's.", "r²SCAN can choose the wrong magnetic order, or give one to a crystal that really has none."], "caution": "The crystal's structure or ground state is in some doubt; see the notes after the results.", "values": {"band_gap_eV": 2.65, "gap_type": "indirect, but nearly direct", "valence_top_at": "zone-boundary point k = (0, 0, 0.5)", "conduction_bottom_at": "Γ", "least_direct_gap_eV": 2.66, "least_direct_gap_at": "Γ", "band_gap_with_spin_orbit_eV": null}, "structure": {"cell": {"a": 9.037, "b": 5.139, "c": 6.088, "beta": 118.91}, "sites": [["Eu", "4i", 0.2082, 0, 0.6798], ["Mg", "2a", 0, 0, 0], ["B", "4i", 0.4368, 0, 0.2342], ["O", "4i", 0.2676, 0, 0.1612], ["O", "8j", 0.0243, 0.2686, 0.2689]], "relaxed_in": "r²SCAN", "starting_structure": "a calculated one, made by putting other elements into a structure from the Materials Project or the Crystallography Open Database and relaxing it with the learned potential PET-OMat"}, "ground_state": {"method": "r²SCAN", "program": "our DFT code", "energy_above_hull_meV_per_atom": 0, "band_gap_eV": 0.6, "magnetic_order": "ferromagnetic"}, "notes_on_the_results": {"notes": ["Both edges belong to the majority spin.", "The remaining notes are on the crystal's structure and ground state.", "Learned potentials relaxed some other structures of this formula and put them higher, and DFT didn't calculate them, so one may still be lower.", "Going by its formulas, the lowest mixture of competing phases holds more trivalent Eu than the crystal does. r²SCAN binds that ion too weakly, and so puts the crystal too low against that mixture."]}, "run_times": {"this_property": ["Our DFT code, HSE06 single point with band energies (11 atoms, 60 k-points, bands at 4 k-points, spin-polarised): 13 s on 16 vCPUs (AMD EPYC)."]}}